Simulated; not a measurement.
{"formula": "C7H4ONBr", "space_group": "P2_1", "property": "Bader charges", "method": {"name": "r²SCAN+rVV10, with Bader's analysis of the density", "program": "our DFT code", "known_error": "In our tests on over 100 crystals, our DFT code's and VASP's mean charges of an element differed by 0.01 e in the median, and by about 0.3 e at most, in perchlorates, where our DFT code's match a calculation with all the electrons."}, "notes": ["Sites are numbered by element in the order of the structure's list, and are given only where an element's atoms differ by 0.05 e or more.", "A Bader charge is not an oxidation state: in a salt it's usually smaller, and in an alloy it also counts how the atoms share the space.", "Our own script averages the atoms' charges, and gives any maximum of the density on a bond between two like atoms of a non-metal or metalloid to those atoms.", "The remaining notes are on the crystal's structure and ground state.", "In a crystal of molecules, the gap in r²SCAN+rVV10 was typically 35 to 45% narrower than by G₀W₀ in our tests."], "structure": {"cell": {"a": 3.771, "b": 9.518, "c": 8.854, "beta": 96.94}, "sites": [["C", "2a", 0.0355, 0, 0.2877], ["C", "2a", 0.079, 0.2588, 0.2714], ["C", "2a", 0.109, 0.7492, 0.87], ["C", "2a", 0.1582, 0.4927, 0.8594], ["C", "2a", 0.1575, 0.132, 0.3525], ["C", "2a", 0.1626, 0.904, 0.3967], ["C", "2a", 0.2199, 0.6169, 0.9348], ["H", "2a", 0.154, 0.7909, 0.4058], ["H", "2a", 0.1675, 0.3592, 0.3189], ["H", "2a", 0.1761, 0.844, 0.9347], ["H", "2a", 0.2488, 0.393, 0.9084], ["O", "2a", 0.3403, 0.9714, 0.5145], ["N", "2a", 0.3409, 0.1164, 0.4892], ["Br", "2a", 0.4499, 0.6175, 0.1379]], "relaxed_in": "r²SCAN+rVV10", "starting_structure": "a measured one from the Crystallography Open Database"}, "values": {"mean_charges_e": {"C": 0.14, "H": 0.11, "O": -0.79, "N": -0.58, "Br": -0.07}, "charges_of_unlike_sites_e": {"C1": 0.02, "C2": 0.01, "C3": 0.0, "C4": 0.04, "C5": 0.53, "C6": 0.49, "C7": -0.11, "H1": 0.18, "H2": 0.11, "H3": 0.08, "H4": 0.09}, "mean_basin_volumes_Å3": {"C": 10.1, "H": 5.8, "O": 13.4, "N": 15.6, "Br": 34.3}}, "ground_state": {"method": "r²SCAN+rVV10", "program": "our DFT code", "energy_above_hull_meV_per_atom": 459, "magnetic_order": "none"}, "run_times": {"this_property": ["Our DFT code, r²SCAN+rVV10 single point with Bader charges (28 atoms, 120 k-points): 17 s on 16 vCPUs (AMD EPYC)."]}}